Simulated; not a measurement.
{"formula": "Pb3Sb2Te2S4", "space_group": "R-3m", "property": "refractive index and optical absorption", "method": {"name": "r²SCAN with spin–orbit coupling, by independent particles, with the shift that would give HSE06's gap without the coupling, and without excitons, local fields or phonons", "program": "dft"}, "notes": ["Optical spectrum by independent particles, in the DFT code with r²SCAN and spin–orbit coupling, on the structure that r²SCAN+rVV10 relaxed, without excitons, local fields or phonons. Each transition is smeared by 0.1 eV, which limits how well an onset is placed.", "The remaining notes are on the crystal's structure and ground state.", "The ground state's two gaps alone don't show whether spin–orbit coupling has inverted the bands.", "Without spin–orbit coupling, the gap in r²SCAN+rVV10 of a compound of Pb, Bi or Po can be far wider than the real one, as it is in PbTe and Bi₂Te₃.", "With spin–orbit coupling a gap in r²SCAN+rVV10 is usually too narrow, unless the bands are inverted, so it needn't be nearer the real one than the gap without."], "caution": "Some of these results are doubtful; see the notes after them.", "values": {"refractive_index_at_589_nm": null, "onset_of_direct_absorption_at_1_per_μm_eV": null}, "structure": {"cell": {"a": 4.18, "c": 60.897}, "sites": [["Pb", "3a", 0, 0, 0], ["Pb", "6c", 0, 0, 0.2766], ["Sb", "6c", 0, 0, 0.4456], ["Te", "6c", 0, 0, 0.1927], ["S", "6c", 0, 0, 0.0848], ["S", "6c", 0, 0, 0.3617]], "relaxed_in": "r²SCAN+rVV10", "starting_structure": "a calculated one, made by putting other elements into a structure from the Materials Project or the Crystallography Open Database and relaxing it with the learned potential PET-OMat"}, "ground_state": {"method": "r²SCAN+rVV10", "program": "dft", "energy_above_hull_meV_per_atom": 9, "magnetic_order": "none"}, "notes_on_the_results": {"notes": ["Since the unshifted direct gap with the coupling is so narrow, none of the figures in these notes is given as a value.", "Every transition is moved up by 0.16 eV, which without the coupling would make the least direct gap 0.61 eV, as in HSE06. The coupling narrows r²SCAN's least direct gap by 0.36 eV, to 0.09 eV, which the shift makes 0.25 eV. It narrows r²SCAN's band gap by 0.36 eV, and the same change turns the 0.61 eV in HSE06 into 0.25 eV.", "Averaged over polarisations, absorption reaches 1 per μm (10⁴ cm⁻¹) at 0.46 eV, which is 0.21 eV above the band gap of 0.25 eV, and 10 per μm at 1.30 eV. At 589 nm (2.10 eV) it is 48 per μm.", "Some polarisation reaches 1 per μm at 0.44 eV, and at 0.74 eV all of them do, a spread of 0.30 eV. By axis, it is first reached at 0.44 eV across c and 0.74 eV along c. In between, the strongest absorption falls back to 0.49 per μm, at 0.61 eV.", "Up to 7 eV, the mean ε₂, smoothed by 0.1 eV, has a peak of 34 at 2.8 eV.", "With the ions held, the mean permittivity is 21.12 in the static limit, for a long-wave index of 4.60 and a birefringence of 0.316. At 589 nm the mean refractive index is 5.22 (5.43 across c and 4.83 along c), with a birefringence of 0.598. That photon's energy lies above the direct gap, so the index there is the real part of a complex one, and can change fast with the wavelength. The mean index doesn't rise from 656 nm to 486, where it is 5.80 and 5.10, so it has no Abbe number.", "Sunlight (AM1.5G) offers 69.0 mA/cm² above the band gap of 0.25 eV, of which a film 500 nm thick on a mirror, with no reflection at its front, absorbs 62.1. With only the radiative loss of a perfect absorber with that gap, the film's efficiency would be 2.6%.", "Without the coupling, by the same functional and shift, absorption would reach 1 per μm at 1.18 eV, which is 0.57 eV above its band gap of 0.61 eV; the spread between polarisations would be 0.25 eV; at 589 nm the absorption would be 28 per μm and the index 5.77; the film's efficiency would be 14.6%.", "Local fields would lower the index and the absorption most for light polarised perpendicular to its layers. The shift exceeds the unshifted direct gap with the coupling, so the strength of the absorption near the edge is uncertain. With the coupling the unshifted direct gap is under 0.15 eV. In this sum one k-point at so narrow a gap stands for its whole cell of the mesh, or is missed, so the absorption near the edge and the permittivity can be out several times over."], "on_the_method": {"known_error": "Our tests don't cover a spectrum that fails its checks."}}, "run_times": {"this_property": ["r²SCAN single point, 2 runs (11 atoms): 10 s (49 k-points) and 12 s (169 k-points) on 4 vCPUs (Intel Xeon).", "r²SCAN single point with band energies, 2 runs (11 atoms, 49 k-points): 8 s (bands at 3 k-points) and 21 s (bands at 29 k-points) on 4 vCPUs (Intel Xeon).", "HSE06 single point with band energies (11 atoms, 49 k-points, bands at 4 k-points): 33 s on 16 vCPUs (Intel Xeon).", "r²SCAN+SOC single point with band energies (11 atoms, 49 k-points, with a search for the band edges over many further k-points): 12 s on 16 vCPUs (Intel Xeon).", "r²SCAN+SOC ground state and band symmetries (11 atoms, 6×6×6 k-mesh): 93 s on 16 vCPUs (Intel Xeon).", "r²SCAN+SOC single point with independent-particle optics (11 atoms, 169 k-points, 4,563-point k-mesh for the optics, 238 bands): 5.6 min on 16 vCPUs (AMD EPYC).", "r²SCAN single point with independent-particle optics (11 atoms, 169 k-points, 4,563-point k-mesh for the optics, 119 bands): 62 s on 16 vCPUs (AMD EPYC).", "r²SCAN single point with independent-particle optics (11 atoms, 64 k-points, 119 bands, k·p interpolation between the k-points): 58 s on 4 vCPUs (Intel Xeon).", "Together these used 2.5 vCPU-hours."]}}